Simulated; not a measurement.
{"case": "Se in place of Ge or Si at the interface of NiSi₀.₅Ge₀.₅(010) on Si₀.₅Ge₀.₅(001)", "method": "The results below are calculated by density functional theory, and not measured. Each follows the name of its functional. The learned potential PET-MAD relaxed 345 starting structures. From its lowest and displacements of the best, r²SCAN in our DFT code (PAW, 500 eV, Gaussian smearing of 0.1 eV) relaxed 32 to 0.02 eV/Å on a shifted 3×3 k-mesh, and gave the listed sites' values on 5×5. The slab has a dipole correction. Its two ends are held, at the distance that PET-MAD's relaxation or else the clean cell gave, unless r²SCAN's stress across it was over 0.3 GPa and so reset that. HSE06, also in our DFT code, ran on the whole cell at r²SCAN's structures. Its value is its difference from r²SCAN on 3×3, added to r²SCAN's. Taking that on 2×2 instead moves the energies and shifts that are given by up to 0.07 eV. For 5 of HSE06's sites our DFT code warned that a state with a gap or unpaired electrons might lie lower, which wasn't pursued. Band edges are the bulk crystal's in the same functional, placed in the cell by the potential at its atoms. For the lower density, only each region's lowest site, and any undistorted rival of a distorted one, were relaxed again by r²SCAN in a wider cell, with spin where they had it and values on 3×3. The meshes leave a change of under about 0.03 eV between the densities unresolved. A site has spin only where a moment is given. Nothing has spin–orbit coupling.", "check_against_measurements": "This method failed its check against measurements: r²SCAN missed 14 segregation and partition energies at silicides and germanides by 0.46 eV (root mean square), against 0.28 eV for guessing zero, though nearly all of those rest on one study each and about half weren't at equilibrium. Its shifts at the lowest site missed 22 measured changes in the effective barrier, mostly at unknown densities of dopant, by 0.26 eV, against 0.29 eV for guessing no change, and had the right sign for only 11 of the 15 that were 0.1 eV or more. No measurement tested the segregation energy from the semiconductor's interior, which site is lowest, the barriers themselves, or any value in HSE06 or at the lower density.", "numerical_checks": "In 24 cases at contacts, r²SCAN single points in VASP came within 0.08 eV of our DFT code's for one segregation energy each and any shift, and a finer k-mesh moved those by up to 0.04 eV. A longer search found no lower site for that energy but for a form of Se in Si that only a dense sheet can take. A slab thinner by a fifth moved four dopants' energies at one contact by up to 0.07 eV from the semiconductor's interior and 0.13 eV from the metal's.", "limits": "This is one ordered interface at 0 K, with one dopant atom in each cell. It has no steps, dislocations, vacancies, clusters or second phases, which can dominate a real sample, and nothing tests whether so much of the dopant would dissolve.", "interface": "Calculated figures here are r²SCAN's, unless another method is named. NiSi₀.₅Ge₀.₅ (MnP type, with a = 5.21, b = 3.38 and c = 5.72 Å before straining) is laid with its (010) face on Si₀.₅Ge₀.₅(001), and its [1 0 0] direction along the semiconductor's [1 0 0]. The semiconductor has r²SCAN's own lattice, and the contact is strained to fit it, by +6.4% along that direction and −3.0% across it. This orientation was picked because it fits a small cell, and needn't be the one in which a real film grows. The SiGe is an ordered stand-in for the random alloy, in which every atom has two Si and two Ge neighbours. The contact's Si and Ge are ordered too. The Si₀.₅Ge₀.₅ ends in a plane of 2 Ge and 2 Si. The next plane has 2 Si, and the one over it 4 Ni, 2 Si and 2 Ge. At the interface, 2 Si lie off the contact's own sites, and are counted with it. The bonds from the semiconductor to the contact, up to 1.2 times the sum of the covalent radii, are 4 Si–Ni of 2.39 to 2.43 Å, 2 Ge–Si of 2.46 Å, 2 Ge–Ni of 2.46 Å and 2 Si–Si of 2.36 to 2.37 Å. The slab has 29 Å of the semiconductor under 16 Å of the contact. The contact's far face is held on the strained crystal's sites, and is bare. Hydrogen closes every bond of the semiconductor's far face. The learned potential PET-MAD searched over where each crystal ends and how the two lie, with single atoms of Ni and Si added or removed, and r²SCAN relaxed 10 of its lowest structures. The lowest of those was taken. Short anneals with that potential then found no lower arrangement of the same atoms. The search may have missed a lower structure, and kept only abrupt ones, so any mixing or further reaction of the two crystals is left out. The structure wasn't compared with a measured one.", "definitions": "The segregation energy is that of the cell with Se on the lowest site found at the interface, less that with it on the lowest found in one side's interior, both in place of Ge or Si. It is negative where the dopant prefers the interface, which reaches from about 3.8 Å under the boundary to 4.1 Å over it. The boundary is the height at which Si₀.₅Ge₀.₅, below, meets NiSi₀.₅Ge₀.₅. The energies in sites count from that lowest site at the interface. Every cell is neutral and has one dopant, so in an interior too the dopants form a sheet. Its carriers can pass to the other side, 1 to 2 nm away, so that reference isn't a bulk crystal's at a set Fermi level. The shift is the doped cell's barrier for electrons less the clean cell's, from the electrostatic potential at the deep atoms of each side, so that it includes any band bending in the first 1 to 2 nm. The barrier for holes changes by as much the other way. A barrier lies between the Fermi level and a band edge of bulk Si₀.₅Ge₀.₅, and is negative where the Fermi level is in that band. Se was also tried in place of Ni or as an interstitial, with DFT only where the potential put that near the lowest. Sites that replace different atoms are compared at the chemical potentials that the crystals Si, Ge and Ni₂SiGe set.", "warnings": ["Some of these results are doubtful; see the notes after them."], "dopant_density_in_1e14_per_cm2": 1.62, "segregation_energy_eV": {"from the interior of Si₀.₅Ge₀.₅": {"r2SCAN": -1.23, "HSE06": -1.38}, "from the interior of NiSi₀.₅Ge₀.₅": {"r2SCAN": -0.59, "HSE06": -0.66}}, "electron_barrier_shift_eV": {"r2SCAN": -0.02, "HSE06": -0.05}, "lowest_site_at_the_interface": {"relaxed_in": "r2SCAN", "place": "the first atomic layer of NiSi₀.₅Ge₀.₅", "sort": "in place of Si", "height_over_the_boundary_A": 0.2, "neighbours": "2 Si at 2.42 to 2.70 Å, 1 Ni at 2.44 Å and 2 Ge at 2.49 to 2.76 Å", "replaces_atom": 129}, "partition_energy_eV": {"inside NiSi₀.₅Ge₀.₅ less inside Si₀.₅Ge₀.₅": {"r2SCAN": -0.64, "HSE06": -0.72}}, "barriers_eV": {"r2SCAN": {"clean": {"for electrons": 0.54, "for holes": 0.06}, "doped": {"for electrons": 0.52, "for holes": 0.08}}, "HSE06": {"clean": {"for electrons": 0.73, "for holes": 0.19}, "doped": {"for electrons": 0.68, "for holes": 0.24}}}, "at_a_lower_density_in_r2SCAN": {"dopant_density_in_1e14_per_cm2": 0.81, "segregation_energy_eV": {"from the interior of Si₀.₅Ge₀.₅": -1.29, "from the interior of NiSi₀.₅Ge₀.₅": -0.61}, "electron_barrier_shift_eV": -0.07, "neighbours_at_the_interface": "1 Ni at 2.45 Å, 2 Ge at 2.48 to 2.66 Å and 2 Si at 2.51 to 2.58 Å"}, "sites": [{"relaxed_in": "r2SCAN", "place": "the interior of Si₀.₅Ge₀.₅", "sort": "in place of Ge", "height_over_the_boundary_A": -15.7, "neighbours": "2 Si at 2.52 to 2.53 Å and 2 Ge at 2.66 Å", "replaces_atom": 46, "counts_as_the_interface": false, "energy_eV": {"r2SCAN": 1.23, "HSE06": 1.38}, "raises_the_upper_ends_levels_against_the_lowers_by_eV": {"r2SCAN": 0.6}}, {"relaxed_in": "r2SCAN", "place": "the interior of Si₀.₅Ge₀.₅", "sort": "in place of Si", "height_over_the_boundary_A": -15.7, "neighbours": "2 Si at 2.54 to 2.57 Å and 2 Ge at 2.64 to 2.66 Å", "replaces_atom": 44, "counts_as_the_interface": false, "energy_eV": {"r2SCAN": 1.36}, "raises_the_upper_ends_levels_against_the_lowers_by_eV": {"r2SCAN": 0.64}}, {"relaxed_in": "r2SCAN", "place": "the seventh atomic layer of Si₀.₅Ge₀.₅", "sort": "in place of Si", "height_over_the_boundary_A": -8.7, "neighbours": "2 Si at 2.49 to 2.60 Å and 2 Ge at 2.61 to 2.71 Å", "replaces_atom": 55, "counts_as_the_interface": false, "energy_eV": {"r2SCAN": 1.26}, "raises_the_upper_ends_levels_against_the_lowers_by_eV": {"r2SCAN": 0.57}}, {"relaxed_in": "r2SCAN", "place": "the third atomic layer of Si₀.₅Ge₀.₅", "sort": "in place of Ge", "height_over_the_boundary_A": -3.2, "neighbours": "2 Si at 2.41 to 2.48 Å and 1 Ge at 2.61 Å", "replaces_atom": 81, "counts_as_the_interface": true, "energy_eV": {"r2SCAN": 0.63, "HSE06": 0.67}, "electron_barrier_shift_eV": {"r2SCAN": -0.51, "HSE06": -0.68}}, {"relaxed_in": "r2SCAN", "place": "the second atomic layer of Si₀.₅Ge₀.₅", "sort": "in place of Ge", "height_over_the_boundary_A": -1.9, "neighbours": "2 Si at 2.38 to 2.78 Å and 1 Ge at 2.49 Å", "replaces_atom": 82, "largest_move_of_another_atom_A": 0.8, "counts_as_the_interface": true, "energy_eV": {"r2SCAN": 0.19}, "electron_barrier_shift_eV": {"r2SCAN": -0.34}}, {"relaxed_in": "r2SCAN", "place": "the first atomic layer of Si₀.₅Ge₀.₅", "sort": "in place of Ge", "height_over_the_boundary_A": -0.7, "neighbours": "2 Si at 2.39 to 2.41 Å and 1 Ge at 2.56 Å", "replaces_atom": 83, "counts_as_the_interface": true, "energy_eV": {"r2SCAN": 0.02, "HSE06": 0.1}, "electron_barrier_shift_eV": {"r2SCAN": -0.27, "HSE06": -0.34}}, {"relaxed_in": "r2SCAN", "place": "the first atomic layer of NiSi₀.₅Ge₀.₅", "sort": "in place of Si", "height_over_the_boundary_A": 0.2, "neighbours": "2 Si at 2.42 to 2.70 Å, 1 Ni at 2.44 Å and 2 Ge at 2.49 to 2.76 Å", "replaces_atom": 129, "counts_as_the_interface": true, "energy_eV": {"r2SCAN": 0.0, "HSE06": 0.0}, "electron_barrier_shift_eV": {"r2SCAN": -0.02, "HSE06": -0.05}}, {"relaxed_in": "r2SCAN", "place": "the second atomic layer of NiSi₀.₅Ge₀.₅", "sort": "in place of Ge", "height_over_the_boundary_A": 1.7, "neighbours": "1 Si at 2.34 Å and 4 Ni at 2.36 to 2.45 Å", "replaces_atom": 103, "counts_as_the_interface": true, "energy_eV": {"r2SCAN": 0.11}, "electron_barrier_shift_eV": {"r2SCAN": -0.02}}, {"relaxed_in": "r2SCAN", "place": "the interior of NiSi₀.₅Ge₀.₅", "sort": "in place of Ge", "height_over_the_boundary_A": 8.2, "neighbours": "6 Ni at 2.33 to 2.50 Å", "replaces_atom": 138, "counts_as_the_interface": false, "energy_eV": {"r2SCAN": 0.6}}, {"relaxed_in": "r2SCAN", "place": "the interior of NiSi₀.₅Ge₀.₅", "sort": "in place of Ge", "height_over_the_boundary_A": 9.9, "neighbours": "6 Ni at 2.32 to 2.52 Å", "replaces_atom": 136, "counts_as_the_interface": false, "energy_eV": {"r2SCAN": 0.59, "HSE06": 0.66}}], "change_in_an_electrons_potential_energy": {"about": "In r²SCAN, with the dopant on that lowest site: the median over the other atoms in slices of 4 Å, against the deep atoms of Si₀.₅Ge₀.₅.", "height_over_the_boundary_A": [-29, -25, -22, -19, -14, -10, -6, -2, 2, 6, 10, 14, 16], "eV": [0.0, 0.0, 0.0, 0.0, 0.0, 0.0, 0.0, -0.03, 0.01, 0.01, 0.02, 0.02, 0.02]}, "structures": {"about": "Cartesian positions in Å, both relaxed in r²SCAN. The doped one has the lowest site at the interface, and began from PET-MAD's relaxed structure. Atoms count from 1.", "cell": [[5.5488, 5.5488, 0.0], [-5.5488, 5.5488, 0.0], [0.0, 0.0, 60.2938]], "boundary_z": 37.36, "held_atoms": [1, 2, 3, 5, 17, 18, 19, 21, 33, 34, 35, 36, 37, 38, 39, 40, 147, 148, 149, 150, 151, 152, 153, 154, 171, 172, 173, 174, 175, 176, 177, 178], "clean": ["Si -1.590 3.885 7.855", "Ge 1.138 6.714 7.809", "Si -0.009 8.303 9.163", "Si -1.347 6.919 10.535", "Ge -2.717 5.565 9.111", "Ge -4.166 4.169 10.511", "Si -0.037 11.057 11.913", "Si -1.368 9.674 13.301", "Ge -2.756 8.297 11.906", "Ge 1.344 1.359 13.294", "Si -0.036 2.744 14.689", "Si 4.181 6.907 16.076", "Ge 2.797 5.523 14.682", "Ge 1.349 4.136 16.073", "Si -0.036 5.521 17.464", "Ge -2.752 2.748 17.463", "Si -1.590 9.435 7.854", "Ge 1.139 1.164 7.810", "Si -0.009 2.753 9.164", "Si -1.348 1.370 10.536", "Ge 2.831 5.565 9.110", "Ge 1.383 4.169 10.510", "Si -0.037 5.508 11.912", "Si -1.368 4.126 13.301", "Ge 2.793 8.297 11.907", "Ge 1.344 6.908 13.294", "Si -0.036 8.292 14.689", "Si -1.368 6.907 16.076", "Ge -2.752 5.523 14.682", "Ge 1.349 9.684 16.073", "Si 5.512 5.521 17.464", "Ge -2.752 8.297 17.463", "H -2.657 2.882 7.624", "H -1.137 4.275 6.495", "H 0.102 5.608 7.579", "H 1.543 7.179 6.412", "H -2.655 8.431 7.624", "H -1.137 9.824 6.493", "H -5.445 5.607 7.578", "H 1.546 1.631 6.413", "Si -1.367 4.136 18.853", "Ge 1.347 6.911 18.852", "Si -0.037 8.299 20.242", "Si -1.368 6.912 21.629", "Ge -2.753 5.524 20.241", "Ge 1.348 9.687 21.631", "Si 5.511 5.527 23.019", "Si -1.368 9.689 24.408", "Ge -2.752 8.299 23.020", "Ge 1.347 1.365 24.409", "Si -0.036 2.755 25.797", "Si -1.370 1.367 27.179", "Ge 2.793 5.524 25.797", "Ge 1.348 4.139 27.194", "Si -0.043 5.535 28.571", "Ge -2.749 2.747 28.579", "Si -1.367 9.684 18.853", "Ge 1.347 1.362 18.852", "Si -0.037 2.750 20.242", "Si -1.368 1.363 21.629", "Ge 2.796 5.524 20.241", "Ge 1.348 4.138 21.631", "Si -0.038 5.527 23.019", "Si -1.368 4.140 24.408", "Ge -2.752 2.750 23.020", "Ge 1.347 6.914 24.409", "Si -0.036 8.304 25.797", "Si -1.370 6.916 27.179", "Ge -2.756 5.525 25.797", "Ge 1.348 9.688 27.194", "Si 5.505 5.535 28.571", "Ge -2.749 8.296 28.579", "Si -1.367 4.146 29.961", "Ge 1.342 6.914 29.967", "Si -0.027 8.324 31.353", "Si -1.376 6.922 32.689", "Ge -2.772 5.510 31.353", "Ge 1.355 9.680 32.797", "Si 5.473 5.579 34.106", "Si -1.346 9.719 35.506", "Ge -2.712 8.254 34.162", "Ge 1.330 1.344 35.553", "Ge 2.514 5.207 36.939", "Si -1.367 9.695 29.961", "Ge 1.342 1.365 29.967", "Si -0.027 2.775 31.354", "Si -1.376 1.373 32.690", "Ge 2.777 5.510 31.353", "Ge 1.355 4.131 32.797", "Si -0.076 5.579 34.106", "Si -1.345 4.170 35.506", "Ge -2.712 2.705 34.162", "Ge 1.329 6.893 35.553", "Si 0.126 8.510 36.950", "Ge -3.035 5.207 36.939", "Ni 1.538 3.788 38.689", "Ni -1.284 6.700 40.695", "Ni 1.530 6.017 40.665", "Ni -1.062 8.659 39.070", "Si -2.990 7.413 39.230", "Ge 3.211 4.427 40.534", "Si 0.555 8.156 40.624", "Ge -0.123 5.308 39.091", "Ni 1.555 3.832 42.319", "Ni -1.299 6.717 43.904", "Ni 1.560 6.010 43.958", "Ni -1.167 8.699 42.245", "Si -2.988 7.287 42.316", "Ge 3.292 4.428 43.939", "Si 0.515 8.112 43.940", "Ge -0.180 5.383 42.304", "Ni 1.538 9.337 38.689", "Ni 4.265 6.700 40.695", "Ni -4.019 6.016 40.665", "Ni -1.062 3.110 39.070", "Si 2.559 7.413 39.230", "Ge -2.337 4.427 40.534", "Si 0.555 2.607 40.624", "Ge -0.123 10.857 39.092", "Ni 1.555 9.380 42.319", "Ni 4.250 6.717 43.904", "Ni -3.989 6.010 43.958", "Ni -1.167 3.150 42.245", "Si 2.561 7.287 42.317", "Ge -2.257 4.428 43.939", "Si 0.515 2.564 43.940", "Ge 5.369 5.383 42.304", "Si 0.126 2.961 36.950", "Si -1.284 6.764 37.699", "Si 4.265 6.764 37.699", "Ni 1.523 3.834 45.580", "Ni -1.302 6.710 47.252", "Ni 1.559 6.010 47.202", "Ni -1.153 8.676 45.592", "Si -2.967 7.288 45.583", "Ge 3.282 4.439 47.228", "Si 0.526 8.109 47.226", "Ge -0.205 5.415 45.582", "Ni 1.542 3.829 48.861", "Ni -1.299 6.710 50.478", "Ni 1.558 6.006 50.496", "Ni -1.157 8.685 48.873", "Si -2.993 7.278 48.860", "Ge 3.280 4.440 50.534", "Si 0.532 8.105 50.523", "Ge -0.179 5.393 48.862", "Ni 1.543 3.827 52.151", "Ni -1.289 6.707 53.794", "Ni 1.575 6.005 53.794", "Ni -1.142 8.674 52.151", "Si -2.969 7.275 52.151", "Ge 3.293 4.431 53.794", "Si 0.537 8.106 53.794", "Ge -0.176 5.402 52.151", "Ni 1.523 9.382 45.580", "Ni 4.247 6.710 47.252", "Ni -3.990 6.010 47.202", "Ni -1.153 3.127 45.592", "Si 2.582 7.288 45.583", "Ge -2.267 4.439 47.228", "Si 0.526 2.560 47.226", "Ge 5.344 5.415 45.582", "Ni 1.542 9.377 48.861", "Ni 4.250 6.710 50.478", "Ni -3.991 6.006 50.496", "Ni -1.157 3.136 48.873", "Si 2.555 7.278 48.860", "Ge -2.269 4.440 50.534", "Si 0.532 2.556 50.523", "Ge 5.370 5.393 48.862", "Ni 1.543 9.376 52.151", "Ni 4.260 6.707 53.794", "Ni -3.974 6.005 53.794", "Ni -1.142 3.126 52.151", "Si 2.580 7.275 52.151", "Ge -2.255 4.431 53.794", "Si 0.537 2.557 53.794", "Ge 5.373 5.402 52.151"], "doped": ["Si -1.590 3.885 7.836", "Ge 1.138 6.714 7.790", "Si -0.009 8.303 9.144", "Si -1.348 6.918 10.517", "Ge -2.717 5.565 9.092", "Ge -4.167 4.168 10.492", "Si -0.042 11.052 11.894", "Si -1.374 9.667 13.283", "Ge -2.761 8.291 11.888", "Ge 1.338 1.352 13.276", "Si -0.045 2.734 14.671", "Si 4.171 6.896 16.059", "Ge 2.788 5.513 14.664", "Ge 1.339 4.124 16.056", "Si -0.049 5.507 17.446", "Ge -2.765 2.734 17.446", "Si -1.590 9.435 7.835", "Ge 1.139 1.164 7.791", "Si -0.009 2.753 9.145", "Si -1.348 1.368 10.517", "Ge 2.831 5.565 9.091", "Ge 1.382 4.168 10.492", "Si -0.041 5.503 11.894", "Si -1.374 4.119 13.282", "Ge 2.788 8.291 11.888", "Ge 1.338 6.901 13.276", "Si -0.045 8.282 14.672", "Si -1.378 6.895 16.058", "Ge -2.761 5.512 14.664", "Ge 1.340 9.673 16.056", "Si 5.500 5.507 17.447", "Ge -2.765 8.283 17.445", "H -2.657 2.882 7.605", "H -1.137 4.275 6.476", "H 0.102 5.608 7.560", "H 1.543 7.179 6.393", "H -2.655 8.431 7.605", "H -1.137 9.824 6.474", "H -5.445 5.607 7.559", "H 1.546 1.631 6.394", "Si -1.381 4.120 18.836", "Ge 1.334 6.895 18.835", "Si -0.053 8.280 20.226", "Si -1.385 6.892 21.614", "Ge -2.769 5.506 20.225", "Ge 1.331 9.667 21.615", "Si 5.490 5.504 23.002", "Si -1.388 9.666 24.394", "Ge -2.771 8.276 23.006", "Ge 1.324 1.340 24.393", "Si -0.060 2.729 25.783", "Si -1.394 1.341 27.168", "Ge 2.771 5.500 25.784", "Ge 1.323 4.113 27.177", "Si -0.073 5.508 28.553", "Ge -2.772 2.717 28.574", "Si -1.381 9.668 18.836", "Ge 1.334 1.347 18.835", "Si -0.052 2.732 20.226", "Si -1.386 1.343 21.612", "Ge 2.779 5.505 20.224", "Ge 1.331 4.118 21.617", "Si -0.058 5.504 23.005", "Si -1.390 4.114 24.392", "Ge -2.772 2.727 23.002", "Ge 1.327 6.891 24.394", "Si -0.057 8.280 25.783", "Si -1.395 6.887 27.157", "Ge -2.782 5.495 25.781", "Ge 1.325 9.661 27.186", "Si 5.478 5.507 28.564", "Ge -2.775 8.262 28.555", "Si -1.390 4.122 29.953", "Ge 1.309 6.881 29.953", "Si -0.058 8.291 31.340", "Si -1.403 6.893 32.687", "Ge -2.799 5.486 31.344", "Ge 1.319 9.655 32.778", "Si 5.427 5.560 34.077", "Si -1.360 9.720 35.523", "Ge -2.720 8.214 34.190", "Ge 1.280 1.300 35.546", "Ge 2.477 5.202 36.945", "Si -1.400 9.655 29.943", "Ge 1.319 1.341 29.954", "Si -0.045 2.751 31.343", "Si -1.409 1.326 32.632", "Ge 2.732 5.457 31.332", "Ge 1.327 4.095 32.822", "Si -0.120 5.552 34.124", "Si -1.389 4.075 35.468", "Ge -2.747 2.644 34.099", "Ge 1.308 6.881 35.546", "Si 0.345 8.699 36.884", "Ge -3.307 4.868 36.745", "Ni 1.411 3.851 38.691", "Ni -1.314 6.747 40.819", "Ni 1.524 5.970 40.625", "Ni -0.894 8.614 39.000", "Si -2.928 7.552 39.236", "Ge 3.273 4.403 40.463", "Si 0.574 8.118 40.678", "Ge -0.283 5.359 39.157", "Ni 1.574 3.846 42.272", "Ni -1.299 6.720 43.882", "Ni 1.577 6.014 43.979", "Ni -1.156 8.731 42.294", "Si -3.019 7.313 42.347", "Ge 3.288 4.448 43.947", "Si 0.530 8.112 43.950", "Ge -0.153 5.376 42.336", "Ni 1.600 9.329 38.820", "Ni 4.298 6.692 40.698", "Ni -3.988 6.090 40.612", "Ni -1.141 3.129 39.044", "Si 2.565 7.366 39.248", "Ge -2.349 4.456 40.574", "Si 0.518 2.638 40.593", "Ge -0.089 10.869 39.079", "Ni 1.565 9.379 42.326", "Ni 4.263 6.735 43.894", "Ni -3.989 6.018 43.978", "Ni -1.175 3.159 42.236", "Si 2.560 7.259 42.294", "Ge -2.258 4.430 43.944", "Si 0.534 2.593 43.931", "Ge 5.402 5.397 42.308", "Si 0.095 2.937 36.946", "Se -1.451 6.779 37.485", "Si 4.250 6.740 37.686", "Ni 1.532 3.843 45.613", "Ni -1.294 6.715 47.253", "Ni 1.561 6.019 47.212", "Ni -1.148 8.680 45.580", "Si -2.960 7.298 45.586", "Ge 3.293 4.446 47.230", "Si 0.526 8.117 47.228", "Ge -0.201 5.421 45.582", "Ni 1.546 3.831 48.859", "Ni -1.297 6.712 50.479", "Ni 1.561 6.009 50.492", "Ni -1.156 8.690 48.878", "Si -2.989 7.280 48.860", "Ge 3.282 4.444 50.536", "Si 0.533 8.109 50.521", "Ge -0.177 5.395 48.865", "Ni 1.543 3.827 52.151", "Ni -1.289 6.707 53.794", "Ni 1.575 6.005 53.794", "Ni -1.142 8.674 52.151", "Si -2.969 7.275 52.151", "Ge 3.293 4.431 53.794", "Si 0.537 8.106 53.794", "Ge -0.176 5.402 52.151", "Ni 1.525 9.390 45.590", "Ni 4.246 6.719 47.255", "Ni -3.980 6.014 47.200", "Ni -1.139 3.134 45.590", "Si 2.594 7.298 45.591", "Ge -2.258 4.439 47.230", "Si 0.526 2.558 47.236", "Ge 5.343 5.427 45.582", "Ni 1.543 9.385 48.859", "Ni 4.251 6.712 50.482", "Ni -3.989 6.010 50.496", "Ni -1.155 3.140 48.884", "Si 2.556 7.287 48.864", "Ge -2.270 4.445 50.538", "Si 0.535 2.559 50.523", "Ge 5.373 5.400 48.862", "Ni 1.543 9.376 52.151", "Ni 4.260 6.707 53.794", "Ni -3.974 6.005 53.794", "Ni -1.142 3.126 52.151", "Si 2.580 7.275 52.151", "Ge -2.255 4.431 53.794", "Si 0.537 2.557 53.794", "Ge 5.373 5.402 52.151"]}, "notes_on_the_results": {"warnings": ["In r²SCAN a site in the first atomic layer of Si₀.₅Ge₀.₅ is only 0.02 eV over the interface's lowest and gives a shift of −0.27 eV, so the shift hangs on which is taken.", "On some of the other sites r²SCAN's Fermi level reaches a band edge, which limits their shifts.", "A form of the main sites' sort that r²SCAN puts up to 0.1 eV lower was set aside, in which an atom beside Se bonds to one beside its copy in the next cell. Where such forms were tried in a wider cell of bulk-like Si, they didn't survive."]}, "run_times": ["r²SCAN relaxation in our DFT code, 38 runs (178 to 179 atoms): 333 to 1,236 s each on 16 vCPUs (AMD EPYC).", "search of the dopant's sites with the learned potential PET-MAD (178 atoms): 1,053 s on 16 vCPUs (AMD EPYC).", "r²SCAN single point in our DFT code, 26 runs (2 to 178 atoms): 5 to 930 s each on 16 vCPUs (AMD EPYC).", "r²SCAN single point in our DFT code, 8 runs (178 to 356 atoms): 226 to 938 s each on 32 vCPUs (AMD EPYC).", "HSE06 single point in our DFT code, 6 runs (178 atoms): 463 to 1,099 s each on 60 vCPUs (AMD EPYC, Intel Xeon).", "HSE06 single point in our DFT code, 6 runs (178 atoms): 213 to 362 s each on 32 vCPUs (AMD EPYC).", "HSE06 single point in our DFT code, 2 runs (2 atoms): 6 to 7 s each on 16 vCPUs (AMD EPYC).", "r²SCAN relaxation in our DFT code, 7 runs (356 atoms): 300 to 875 s each on 32 vCPUs (AMD EPYC).", "r²SCAN band edges of a bulk crystal in our DFT code, 2 runs (4 atoms): 8 to 9 s each on 16 vCPUs (AMD EPYC).", "HSE06 band edges of a bulk crystal in our DFT code (4 atoms): 20 s on 16 vCPUs (AMD EPYC)."]}